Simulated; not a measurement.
{"formula": "Ca3Ga2Si3O12", "space_group": "Ia-3d", "property": "surface energy and band edges", "of": {"face": "(1 1 0)", "terminations": ["half a plane of O, with 2 O at 0.21 Å beneath it as cut", "half a plane of O, with Ga2O2 at 0.73 Å beneath it as cut"]}, "method": {"name": "r²SCAN on a slab, with HSE06 for the band edges that are marked so", "program": "dft", "known_error": "In our tests on ten faces, ionisation energies were on average 0.4 eV off in HSE06 and 0.8 in r²SCAN, and up to 1.1 and 1.7 too low (MgO), and seven faces' affinities 0.3 and 0.4 eV off on average, and up to 0.9 and 1.2; the surface energy is untested."}, "notes": ["The band edges are the crystal's own, and leave out the face's states in the gap, which either side may hold.", "The cut leaves half of one plane on each side, and a face that ends in a whole plane can have very different values.", "The cut breaks 11.8 Ca–O (2.34 to 2.49 Å), 8.9 Ga–O (1.99 Å) and 3.0 Si–O (1.65 Å) bonds per nm², for the two new faces together.", "The slab's two sides differ, so its energy and stress are their means, and any pair of numbers is in the order of the terminations.", "The slab is bare and stoichiometric. A learned potential (PET-OMat) chose its cut and starting positions, from which r²SCAN relaxed it, with its middle held. A reconstruction may have been missed.", "The remaining notes are on the crystal's structure and ground state.", "The gap in r²SCAN is typically 20 to 30% too narrow, by our tests."], "caution": "Some of these results are doubtful; see the notes after them.", "structure": {"cell": {"a": 11.982}, "sites": [["Ca", "24c", 0.125, 0, 0.25], ["Ga", "16a", 0, 0, 0], ["Si", "24d", 0.375, 0, 0.25], ["O", "96h", 0.0388, 0.0477, 0.6542]], "relaxed_in": "r²SCAN", "starting_structure": "a calculated one from the Materials Project", "slab": {"atoms": 240, "thickness_A": 25.4, "surface_cell": {"a": 10.38, "b": 10.38, "gamma": 109.5}}}, "values": {"mean_surface_energy_J_per_m2": 1.64, "ionisation_energy_eV": [7.37, 8.07], "electron_affinity_eV": [2.08, 2.78], "ionisation_energy_hse06_eV": [8.2, 8.84], "electron_affinity_hse06_eV": [1.76, 2.41], "filled_surface_states_above_valence_top_eV": 1.59, "empty_surface_states_below_conduction_bottom_eV": 0.36, "mean_tensile_surface_stress_averaged_over_directions_N_per_m": -1.0, "outer_atoms_move_out_from_slab_middle_A": [{"O": 0.42}, {"O": -0.11}]}, "ground_state": {"method": "r²SCAN", "program": "dft", "energy_above_hull_meV_per_atom": 0, "magnetic_order": "none"}, "notes_on_the_results": {"notes": ["Relaxing forms new Si–O bonds of 1.68 Å in place of severed ones.", "It moves O atoms by up to 1.8 Å, so the values are of a face that has rearranged, and may no longer end as it was cut.", "The face's states suggest that broken Si–O bonds are left dangling, and a face that rebonds can have a far lower energy and other band edges.", "The surface stress isn't converged with thickness: a thinner slab gives -0.5 N/m.", "Another cut of this face gives 1.67 J/m²."]}, "run_times": {"this_property": ["The learned potential PET-OMat, first guess at the structure, which DFT may not use (80 atoms): 10 s on 4 vCPUs (AMD EPYC).", "The learned potential PET-OMat, screening and relaxations of candidate slabs, 4 runs: from 7 s (at most 128 atoms) to 10 min (at most 200 atoms, 2 faces) on 16 vCPUs, summing to 17 min.", "r²SCAN single point, 17 runs: from 16 s (80 atoms, 20 k-points) to 21 min (240 atoms, 36 k-points, cell with vacuum) on 16 vCPUs, summing to 72 min.", "r²SCAN single point (80 atoms, 12 k-points): 46 s on 4 vCPUs (Intel Xeon).", "r²SCAN single point (240 atoms, 36 k-points, cell with vacuum): 12 min on 32 vCPUs (AMD EPYC).", "r²SCAN relaxation in a fixed cell, 7 runs (cell with vacuum): from 59 s (160 atoms, 4 k-points, 6 steps) to 9.2 min (240 atoms, 16 k-points, 6 steps) on 16 vCPUs (AMD EPYC), summing to 25 min.", "r²SCAN single point with band energies, 3 runs (240 atoms, bands at 14 k-points, cell with vacuum): from 5.8 min (4 k-points) to 11 min (25 k-points) on 16 vCPUs (AMD EPYC), summing to 23 min.", "r²SCAN single point with band energies (80 atoms, 2×2×2 k-mesh, bands at 1 k-point): 39 s on 4 vCPUs (Intel Xeon).", "HSE06 single point, 4 runs: from 25 s (80 atoms, 2×2×2 k-mesh) to 11 min (160 atoms, 4 k-points, cell with vacuum) on 16 vCPUs (AMD EPYC), summing to 22 min.", "Together these used 49 vCPU-hours.", "These runs were for 4 cuts of its faces together."]}}